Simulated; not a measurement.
{"formula": "BaCuBS3", "space_group": "C2/m", "property": "effective masses", "method": {"name": "r²SCAN without spin–orbit coupling or phonons, as the bare bands' conductivity masses, averaged over each edge's carriers at 300 K", "program": "The DFT code and BoltzTraP2 26.3.1", "known_error": "In our tests against HSE06 with spin–orbit coupling, r²SCAN's mean masses were 8% off for the electrons of 12 semiconductors and 13% off for the holes of nine, which were mostly too light."}, "notes": ["A carrier's mass is the harmonic mean over directions.", "The distance to the next band is the least at one k-point, among the states within 0.1 eV of the edge.", "Coordinates of k are in the reciprocal axes of the conventional cell.", "The remaining notes are on the crystal's structure and ground state.", "r²SCAN puts Cu's and Ag's filled d levels too high, so such a compound's gap is typically 0.6 to 1.1 eV too narrow, and can close."], "values": {"electron_mass_mₑ": 0.62, "electron_masses_by_direction_mₑ": {"along b": 0.25, "at 11° from the normal to the ab plane": 2.2, "at 11° from a": 2.7}, "electron_density_of_states_mass_mₑ": 1.6, "effective_density_of_conduction_states_at_300_K_per_cm3": 5.2e+19, "conduction_bottom_at": "near k = (0.28, 0, −0.16)", "distance_to_the_next_conduction_band_eV": 1.01, "hole_mass_mₑ": 0.88, "hole_masses_by_direction_mₑ": {"along b": 0.35, "at 21° from the normal to the ab plane": 2.3, "at 4° from [10−1]": 9.7}, "hole_density_of_states_mass_mₑ": 2.0, "effective_density_of_valence_states_at_300_K_per_cm3": 6.9e+19, "valence_top_at": "zone-boundary point k = (1, 0, −0.5)", "distance_to_the_next_valence_band_eV": 0.19}, "structure": {"cell": {"a": 11.604, "b": 6.554, "c": 7.666, "beta": 114.52}, "sites": [["Ba", "4i", 0.199, 0, 0.7163], ["Cu", "4g", 0, 0.2028, 0], ["B", "4i", 0.4609, 0, 0.2524], ["S", "4i", 0.2924, 0, 0.1748], ["S", "8j", 0.0528, 0.2594, 0.2999]], "relaxed_in": "r²SCAN", "starting_structure": "a calculated one from the Alexandria database"}, "ground_state": {"method": "r²SCAN", "program": "dft", "energy_above_hull_meV_per_atom": 44, "magnetic_order": "none"}, "run_times": {"this_property": ["r²SCAN single point with band energies, 2 runs (12 atoms, 36 k-points): 9 s (bands at 1 k-point) and 18 s (bands at 60 k-points) on 4 vCPUs (AMD EPYC).", "r²SCAN single point with band energies, 5 runs (12 atoms, 36 k-points): from 9 s (bands at 232 k-points) to 16 s (bands at 320 k-points) on 16 vCPUs (AMD EPYC), summing to 63 s.", "BoltzTraP2, band interpolation and Boltzmann transport (12 atoms, 4 bands, 736 irreducible k-points): 24 s on 4 vCPUs (AMD EPYC).", "Together these used 20 vCPU-minutes."]}}